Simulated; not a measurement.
{"formula": "C7H10FO7PS", "space_group": "P-1", "property": "refractive index and optical absorption", "method": {"name": "r²SCAN+rVV10 by independent particles, moved to HSE06's gap, without excitons, local fields, phonons or spin–orbit coupling", "program": "dft", "known_error": "In our tests on three crystals of molecules or rare-gas atoms the refractive index was 6 to 9% too high, partly because their relaxed cells are denser than the measured ones."}, "notes": ["Local fields, which are strong in a molecule or a molecular ion, would lower the index most along its bonds, and can halve the birefringence, though they hardly changed a carbonate's.", "The onsets rest on HSE06's gap, which is too narrow in such crystals, and leave out excitons, which lower a real edge and so take back much of that error, or reverse it. In our two tests, that gap lay 0.3 and 0.4 eV above the measured edge of absorption.", "Coordinates of k are in the reciprocal axes of the conventional cell.", "The remaining notes are on the crystal's structure and ground state.", "In a crystal of molecules, the gap in r²SCAN+rVV10 was typically 35 to 45% narrower than by G₀W₀ in our tests."], "values": {"refractive_index_at_long_wavelengths": 1.68, "electronic_permittivity": 2.83, "refractive_index_at_589_nm": 1.71, "refractive_index_at_589_nm_by_polarisation": {"at 19° from c": 1.56, "at 28° from b": 1.77, "at 20° from a": 1.79}, "birefringence_at_long_wavelengths": 0.206, "birefringence_at_589_nm": 0.233, "abbe_number": 33, "onset_of_direct_absorption_at_1_per_μm_eV": 5.43, "onset_above_band_gap_eV": 0.01, "onset_of_direct_absorption_at_10_per_μm_eV": 5.48, "direct_absorption_at_589_nm_per_μm": 0, "efficiency_of_an_ideal_solar_cell_0.5_μm_thick_by_direct_absorption_percent": 0.0}, "structure": {"cell": {"a": 7.805, "b": 8.429, "c": 8.848, "alpha": 96.19, "beta": 105.75, "gamma": 110.44}, "sites": [["C", "2i", 0.0021, 0.3665, 0.1571], ["C", "2i", 0.0564, 0.5332, 0.2503], ["C", "2i", 0.081, 0.3988, 0.7437], ["C", "2i", 0.1437, 0.2845, 0.1493], ["C", "2i", 0.1944, 0.7305, 0.9256], ["C", "2i", 0.2761, 0.496, 0.8265], ["C", "2i", 0.3282, 0.6613, 0.9132], ["H", "2i", 0.0368, 0.27, 0.673], ["H", "2i", 0.1086, 0.212, 0.027], ["H", "2i", 0.2173, 1.0057, 0.7394], ["H", "2i", 0.2442, 0.8604, 0.9979], ["H", "2i", 0.261, 0.3576, 0.479], ["H", "2i", 0.2931, 0.379, 0.1864], ["H", "2i", 0.2967, 0.9727, 0.3249], ["H", "2i", 0.3255, 0.9288, 0.617], ["H", "2i", 0.3845, 0.4453, 0.8205], ["H", "2i", 0.4358, 0.1274, 0.7224], ["P", "2i", 0.1308, 0.1317, 0.2763], ["O", "2i", 0.065, 0.0149, 0.7732], ["O", "2i", 0.1813, 0.2304, 0.4532], ["O", "2i", 0.2892, 0.0635, 0.2628], ["O", "2i", 0.3035, 0.8314, 0.4374], ["O", "2i", 0.3491, 0.5721, 0.5004], ["O", "2i", 0.3502, 0.006, 0.7203], ["O", "2i", 0.421, 0.6794, 0.2699], ["S", "2i", 0.2993, 0.6598, 0.3727], ["F", "2i", 0.4826, 0.2403, 0.0111]], "relaxed_in": "r²SCAN+rVV10", "starting_structure": "a measured one from the Crystallography Open Database"}, "ground_state": {"method": "r²SCAN+rVV10", "program": "dft", "energy_above_hull_meV_per_atom": 188, "magnetic_order": "none"}, "notes_on_the_results": {"notes": ["Every transition is moved up by 0.83 eV, which makes the least direct gap 5.43 eV, as in HSE06. That is also its band gap.", "The transition across r²SCAN+rVV10's least direct gap, at the zone-boundary point k = (0.5, 0, 0), is forbidden or nearly so: its Kane energy 2|p|²/m is under 0.01 eV. The first transition at that point whose mean Kane energy is 1 eV or more lies 0.16 eV higher. But absorption is strong just above that gap, so the transition across the least direct gap doesn't describe the edge.", "Some polarisation reaches 1 per μm at 5.43 eV, and at 5.86 eV all of them do, a spread of 0.43 eV. The first polarisation lies at 31° from a and the last at 28° from c, 85° apart.", "Up to 12 eV, the mean ε₂, smoothed by 0.1 eV, has peaks of 6.6 at 5.9 eV and 0.38 at 7.3 eV.", "The remaining notes are on the crystal's structure and ground state.", "Its volume ends 7% smaller than in the measured structure from which it began. The calculation leaves out thermal and zero-point expansion."]}, "run_times": {"this_property": ["HSE06 single point with band energies (54 atoms, 12 k-points, bands at 7 k-points): 56 s on 16 vCPUs (Intel Xeon).", "r²SCAN+rVV10 single point with independent-particle optics (54 atoms, 36 k-points, 225 bands, k·p interpolation between the k-points): 84 s on 16 vCPUs (Intel Xeon).", "r²SCAN+rVV10 single point with independent-particle optics (54 atoms, 36 k-points, 1 k-point for the optics, 87 empty bands): 44 s on 16 vCPUs (Intel Xeon).", "Together these used 49 vCPU-minutes."]}}